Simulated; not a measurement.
{"formula": "Fe7Co4Ga", "space_group": "P-1", "property": "orbital make-up of the electronic states", "method": {"name": "r²SCAN, with Löwdin's projections of the states", "program": "our DFT code", "known_error": "In our tests on 61 crystals, our DFT code and VASP agreed within 0.05 eV on a centre and 1 point on a share nine times in ten, but another choice of orbitals often changes a share by 10 to 60% of itself, and typically moves a centre by 0.1 eV, or by 0.3 for an early metal's d and 0.7 for a metal's p."}, "notes": ["Our DFT code projects the states on free atoms' orbitals, made orthogonal by Löwdin's method, and our own script averages over energy, so counts and shares are approximate.", "A shell's centre is the mean energy of the middle 80% of its filled states, over all its element's atoms, and its marks are the means around their 10% and 90% points. Its count includes its share of the bonds, so a formally empty shell has one too.", "Energies are from the Fermi level, and states are counted down to −12 eV, or −17 for Ga 4s and Ga 4p. A shell may have gaps between its marks, so its centre is a mean and needn't be a level. Weight in a distant band can pull a mark far out, and the centre too.", "Densities of states are of both spins, and are converged to about 5%, except beside narrow peaks and in dips. Those at the Fermi level are averaged over about 0.1 eV, so beside a steep edge they take in its tail.", "The rest of the states lies in shells that aren't named, such as most elements' outer s, or in no orbital, as between the atoms. Most metals' empty p shells aren't projected on, so their neighbours' counts and shares take in part of that weight.", "The remaining notes are on the crystal's structure and ground state.", "r²SCAN puts the magnetic metals Cr, Fe and Co too low in energy beside many of their compounds, so one that has been made can seem unstable, most of all where that element is among its competing phases.", "r²SCAN can give a metal moments that are too large, or that the real one lacks, and can choose the wrong order."], "values": {"filled_shells": {"Fe 3d": {"electrons_per_atom": 6.7, "centre_eV": -2.88, "lower_mark_eV": -5.0, "upper_mark_eV": -1.1}, "Co 3d": {"electrons_per_atom": 7.7, "centre_eV": -2.89, "lower_mark_eV": -4.9, "upper_mark_eV": -1.3}, "Ga 4s": {"electrons_per_atom": 1.3, "centre_eV": -7.85, "lower_mark_eV": -9.7, "upper_mark_eV": -2.8}, "Ga 4p": {"electrons_per_atom": 3.0, "centre_eV": -4.12, "lower_mark_eV": -6.8, "upper_mark_eV": -1.2}}, "states_at_the_fermi_level_per_eV_per_atom": 0.42, "mean_states_per_eV_per_atom_in_ranges_from_the_fermi_level": {"−1.5 to 0 eV": 0.75, "−0.3 to 0 eV": 0.4, "0 to 0.3 eV": 0.46, "0 to 1.5 eV": 0.8}, "shares_at_the_fermi_level_percent": {"Fe 3d": 51, "Co 3d": 27, "Ga 4p": 5, "Ga 4s": 1, "the rest": 17}, "states_at_the_fermi_level_per_eV_per_atom_of_its_element": {"Fe 3d": 0.37, "Co 3d": 0.34, "Ga 4s": 0.053, "Ga 4p": 0.24}}, "structure": {"cell": {"a": 4.729, "b": 4.953, "c": 6.227, "alpha": 82.3, "beta": 77.84, "gamma": 80.12}, "sites": [["Fe", "1a", 0, 0, 0], ["Fe", "2i", 0.1741, 0.5838, 0.3382], ["Fe", "2i", 0.3362, 0.1688, 0.6647], ["Fe", "2i", 0.4939, 0.7537, 0.9938], ["Co", "2i", 0.1657, 0.0846, 0.3332], ["Co", "2i", 0.3362, 0.6718, 0.661], ["Ga", "1c", 0, 0.5, 0]], "relaxed_in": "r²SCAN", "starting_structure": "a calculated one from the Alexandria database"}, "ground_state": {"method": "r²SCAN", "program": "our DFT code", "energy_above_hull_meV_per_atom": 53, "magnetic_order": "ferromagnetic"}, "notes_on_the_results": {"notes": ["Within 1.5 eV of the Fermi level the density of states, per eV and atom and averaged over about 0.1 eV, is highest (1.57) at the lower end of that range. Within 1.5 eV of the Fermi level it is lowest (0.39) at −0.15 eV."]}, "run_times": {"this_property": ["Our DFT code, r²SCAN single point with density of states (12 atoms, 384 k-points, 2,156-point k-mesh for the density of states, spin-polarised): 3.9 min on 16 vCPUs (AMD EPYC)."]}}